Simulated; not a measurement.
{"formula": "Na3La2(BO3)3", "space_group": "Amm2", "property": "surface energy and band edges", "of": {"face": "(1 0 2)", "terminations": ["2 O, with B at 0.55 Å beneath it as cut", "4 O, with 2 B at 0.48 Å beneath it as cut"]}, "method": {"name": "r²SCAN on a slab", "program": "dft"}, "notes": ["The cut parts a slightly buckled plane of atoms, and a face that ends in the whole plane can have very different values.", "The cut breaks 14.0 Na–O (2.35 to 3.00 Å) and 11.2 La–O (2.45 to 2.70 Å) bonds per nm², for the two new faces together.", "The slab's two sides differ, so its energy and stress are their means, and any pair of numbers is in the order of the terminations.", "The slab is bare and stoichiometric. A learned potential (PET-OMat) chose its cut.", "The remaining notes are on the crystal's structure and ground state.", "The gap in r²SCAN is typically 20 to 30% too narrow, by our tests."], "caution": "Some of these results are doubtful; see the notes after them.", "values": {"mean_surface_energy_J_per_m2": null, "ionisation_energy_eV": null, "electron_affinity_eV": null}, "structure": {"cell": {"a": 5.145, "b": 11.321, "c": 7.293}, "sites": [["Na", "2a", 0, 0, 0], ["Na", "2a", 0, 0, 0.4152], ["Na", "2b", 0.5, 0, 0.664], ["La", "4e", 0.5, 0.2128, 0.2892], ["B", "2b", 0.5, 0, 0.0614], ["B", "4d", 0, 0.215, 0.6118], ["O", "2b", 0.5, 0, 0.252], ["O", "4d", 0, 0.1744, 0.1923], ["O", "4e", 0.5, 0.1048, 0.9691], ["O", "8f", 0.233, 0.1586, 0.5774]], "relaxed_in": "r²SCAN", "starting_structure": "a calculated one from the Materials Project", "slab": {"atoms": 102, "thickness_A": 17.9, "surface_cell": {"a": 8.47, "b": 8.47, "gamma": 83.8}}}, "ground_state": {"method": "r²SCAN", "program": "dft", "energy_above_hull_meV_per_atom": 0, "magnetic_order": "none"}, "notes_on_the_results": {"notes": ["As cut, the slab has an electric field inside, from a polar cut or from charge that passes between its sides, and it wasn't relaxed. Another termination of this face needn't have one. Such a field tilts a slab's levels, and makes its energy depend on its thickness. So its figures are unreliable, and none is given as a value."], "on_the_method": {"known_error": "None applies, since it gives no value."}}, "run_times": {"this_property": ["The learned potential PET-OMat, first guess at the structure, which DFT may not use (17 atoms): 13 s on 4 vCPUs (AMD EPYC).", "The learned potential PET-OMat, screening and relaxations of candidate slabs, 5 runs (at most 128 atoms): from 2.4 min (1 face) to 13 min (12 faces) on 16 vCPUs (AMD EPYC), summing to 29 min.", "r²SCAN single point, 15 runs: from 15 s (51 atoms, 12 k-points, cell with vacuum) to 5.4 min (85 atoms, 63 k-points, cell with vacuum) on 16 vCPUs, summing to 30 min.", "r²SCAN single point, 7 runs: from 14 s (17 atoms, 48 k-points) to 30 s (34 atoms, 6 k-points, cell with vacuum) on 4 vCPUs, summing to 2.4 min.", "r²SCAN relaxation in a fixed cell, 2 runs (12 k-points, cell with vacuum): 18 s (34 atoms, 6 steps) and 36 s (51 atoms, 7 steps) on 16 vCPUs (AMD EPYC).", "r²SCAN single point with band energies (51 atoms, 12 k-points, bands at 22 k-points, cell with vacuum): 38 s on 16 vCPUs (AMD EPYC).", "r²SCAN single point with band energies (17 atoms, 36 k-points, bands at 1 k-point): 9 s on 4 vCPUs (AMD EPYC).", "HSE06 single point with band energies (17 atoms, 36 k-points, bands at 1 k-point): 14 s on 16 vCPUs (AMD EPYC).", "HSE06 single point (34 atoms, 6 k-points, cell with vacuum): 38 s on 16 vCPUs (AMD EPYC).", "Together these used 17 vCPU-hours.", "These runs were for 7 cuts of its faces together."]}}